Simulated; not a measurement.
{"formula": "BaAg2Sn", "space_group": "R-3m", "property": "core-level binding energy in X-ray photoemission", "of": {"line": "Ba 3d5/2"}, "method": {"name": "HSE06 without the valence electrons' spin–orbit coupling, with a core electron lifted to the Fermi level on one atom in a supercell of 32 atoms, and the valence electrons relaxed (ΔSCF)", "program": "dft", "known_error": "In our tests without moments, this calculation in HSE06 put 15 measured lines of elements past Ti too low by 0.4 to 2.8 eV, and in our runs it put the 3d lines of Ba and Cs about 5 eV below estimates that add r²SCAN's shift to the metal's measured line, so only differences between one element's crystals should be set against measurements."}, "notes": ["The energies are the calculation's own, with no measured line to set their scale. In the supercell, the DFT code's search for a lower state of the electrons was off. Satellites, vibrations and surfaces are left out."], "values": {"binding_energy_from_the_fermi_level_eV": 776.48, "counted_from": "the Fermi level"}, "structure": {"cell": {"a": 4.847, "c": 16.863}, "sites": [["Ba", "3a", 0, 0, 0], ["Ag", "6c", 0, 0, 0.199], ["Sn", "3b", 0, 0, 0.5]], "relaxed_in": "r²SCAN", "starting_structure": "a calculated one from the Alexandria database"}, "ground_state": {"method": "r²SCAN", "program": "dft", "energy_above_hull_meV_per_atom": 78, "magnetic_order": "none"}, "notes_on_the_results": {"notes": ["The remaining notes are on the crystal's structure and ground state.", "Another structure of this formula, one from Alexandria in space group Pnma, lies 17 meV per atom below the crystal."]}, "run_times": {"this_property": ["HSE06 single point (4 atoms, 200 k-points): 51 s on 16 vCPUs (Intel Xeon).", "HSE06 ΔSCF core-level binding energy from a ground state and a spin-polarised core-hole run (32 atoms, 25 k-points): 24 min on 32 vCPUs (Intel Xeon).", "r²SCAN single point (4 atoms, 200 k-points): 7 s on 4 vCPUs (Intel Xeon).", "r²SCAN ΔSCF core-level binding energy from a ground state and a spin-polarised core-hole run, with its SCF unconverged (32 atoms, 25 k-points): 4.6 min on 16 vCPUs (Intel Xeon).", "Together these used 14 vCPU-hours."]}}